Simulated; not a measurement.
{"formula": "KFeZrSe3", "space_group": "P2_1/m", "property": "magnetic ground state among collinear orders", "method": {"name": "r²SCAN+rVV10", "program": "dft", "known_error": "On insulators without a U in our tests, it told rightly whether a magnet has a net moment or is an antiferromagnet in 124 of 135, missed measured ordered moments by 0.4 μB on average, and gave an order to 9 of 22 that really have none. Its competing phases and elements may have used any of our builds. Put on one zero, their energies agreed within 0.13 meV per atom in nine of ten, but about one magnetic run in fifty ended in another state."}, "notes": ["The moments are spins alone, and a site's is that within a sphere whose radius is about 0.4 of its atom's shortest bond.", "r²SCAN's large moments can open a gap in a chalcogenide or pnictide of Fe, Co or Ni that is really a metal, as FeSe is, though a real gap may also be over twice as wide."], "caution": "Some of these results are doubtful; see the notes after them.", "values": {"magnetic_order": "antiferromagnetic", "kind_of_order_is_decided_in_this_method": true, "net_moment_μB_per_formula_unit": 0.0, "site_moments_μB": {"Fe": [2.83, -2.83], "Zr": [0.21, -0.21]}, "list_of_orders": [{"order": "the ground state's order (spins opposed in all of the Fe–Fe pairs at 2.91 Å, none at 8.29 Å and all at 8.34 Å)", "energy_meV_per_magnetic_atom": -110}, {"order": "spins opposed in all of the Fe–Fe pairs at 2.91 Å, none at 8.29 Å and none at 8.34 Å", "energy_meV_per_magnetic_atom": -110}, {"order": "spins opposed in all of the Fe–Fe pairs at 2.91 Å, all at 8.29 Å and all at 8.34 Å", "energy_meV_per_magnetic_atom": -109}, {"order": "spins opposed in half of the Fe–Fe pairs at 2.91 Å, half at 8.29 Å and half at 8.34 Å", "energy_meV_per_magnetic_atom": -95}, {"order": "parallel spins", "energy_meV_per_magnetic_atom": 0}]}, "structure": {"cell": {"a": 8.693, "b": 3.871, "c": 9.543, "beta": 112.06}, "sites": [["K", "2e", 0.2293, 0.25, 0.2502], ["Fe", "2e", 0.0947, 0.25, 0.6136], ["Zr", "2e", 0.6946, 0.25, 0.1609], ["Se", "2e", 0.1046, 0.25, 0.8706], ["Se", "2e", 0.5321, 0.25, 0.8488], ["Se", "2e", 0.7868, 0.25, 0.4691]], "relaxed_in": "r²SCAN+rVV10", "starting_structure": "a calculated one from the Alexandria database"}, "ground_state": {"method": "r²SCAN+rVV10", "program": "dft", "energy_above_hull_meV_per_atom": 0}, "notes_on_the_results": {"notes": ["By their coarse meshes of k-points, the list's energies can be several meV off.", "Spins are opposed in all of the Fe–Fe pairs at 2.91 Å and in none at 3.87 Å. The spins form (001) layers 2.0 to 6.8 Å apart, two up and two down.", "This is the lowest state found from 18 collinear starts. The list's distances and energies, per Fe, are from rougher runs with fewer k-points, on one structure close to the final one. With the two compared states relaxed and with the full k-points, this state lies 54 meV per Fe below parallel spins. The list leaves out further states, from 0.0 up."]}}